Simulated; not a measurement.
{"step": "Ti(NH3)F2* → TiF2* + NH3*", "face": "TiN(100)", "about": "Part of a network of reactions for the thermal atomic layer deposition of TiN on itself. The slab was cut from the crystal at rev-vdW-DF2's lattice (a = 4.230 Å), and is 6.4 Å thick, with its lowest 50% of atoms held and N and Ti outermost. In rev-vdW-DF2 it had the lowest surface energy of 6 endings with the film's own formula, of 6 low-index faces that aren't polar, each in its smallest cell. In rev-vdW-DF2's tests of this slab with Cl, CO and an adatom, a finer k-mesh than the energies' moved an energy of adsorption by up to 0.03 eV (1.4%), a wider cell (where the site was the same) by 0.010 eV (0.5%), and more held layers by 0.12 eV (6.2%), where the percentages are of those energies' mean size. Its low work function can bring the program's warning of density in the vacuum, but 7.5 Å more vacuum moved the energies of NH₃, NH₂ and Br by under 0.001 eV (0.1% of their binding). Vibrations are taken on a rigid slab, so by the reduced mass the stretch of a bond to one of its N, other than H's, can be a quarter or more too low.", "method": "Plane-wave PAW DFT in our DFT code. rev-vdW-DF2 made the structures and vibrations, from starts that learned potentials proposed, and r²SCAN+rVV10, optB88-vdW and RPBE are single points on those structures. optB88-vdW is close kin to rev-vdW-DF2, so their agreement shows little, and RPBE has no dispersion, so it binds large fragments too weakly. A star marks what is adsorbed. Each fragment is alone in its cell on a clean face, where a film that grows is crowded and rough. Energies are electronic, with no zero-point energy unless they say so. The slab is Ti48N48, with its lowest 48 atoms held, in a cell of 1.07 nm² by 25 Å, with a dipole correction. Its k-mesh is 2×2 shifted for structures and 3×3 for energies, which are extrapolated from a Gaussian smearing of 0.2 eV. Each energy had a search for lower electronic states. rev-vdW-DF2's also tested for a magnet, and the other methods have spin only where it found one. Wavenumbers are with the slab held still, so by the reduced mass the stretch of a bond to one of its atoms is too low, by up to about half where that atom is much the lighter. Reactants and products are each at their lowest found, and apart, from runs that aren't among those timed here. Atoms count as bonded within 1.22 times the sum of their covalent radii plus 0.1 Å, and hollows of different stacking aren't told apart.", "search": "The learned potential PET-MAD began 18 scans and 40 guesses with the bonds half made, and refined the lowest, which it also tried at 24 other places. Another learned potential climbed from 32 copies of the lowest tops. DFT tried 1 of the lowest paths, and a lower one may exist. Moves between sites and conformers are taken to be faster than the step. One calculator jumped between all these structures, which is the likely cause of any warning on its trajectory's energy.", "known_errors": ["Against 15 barriers of small molecules on Ru, Rh, Ir and NiAl, derived from measurements (three are those of functionals that match molecular beams, one of them RPBE), the mean absolute error was 0.41 eV (46% of the mean size) in rev-vdW-DF2, 0.50 (55%) in r²SCAN+rVV10, 0.35 (39%) in optB88-vdW and 0.16 (18%) in RPBE. On average rev-vdW-DF2 put the 7 from the gas 0.56 eV (77%) too low, the 5 splittings on the surface 0.29 eV (31%) too low and the 3 recombinations 0.28 eV (22%) too high. In rev-vdW-DF2, 29 differences between them of over 0.2 eV (0.87 on average) were 58% off, and 86% had the right sign. So rev-vdW-DF2 missed our pass mark (0.2 eV and 25%, with differences under 50% off and 85% right in sign). RPBE met it. Trends between faces are barely tested. No measured case had a halogen, a precursor or a large ligand, or was on Mo or a silicide.", "In all 26 whole reactions that were checked against tabulated enthalpies (of metal halides, carbonyls and RuO₄), all four methods put the way from the gaseous precursor to the film too far uphill, by a mean 1.6 to 1.9 eV a molecule (47% to 57% of the mean size). Their spread doesn't show this error, and how it's shared among the steps is unknown.", "A random 162 steps were searched again on PET-MAD alone, about three times as hard and from another seed. In rev-vdW-DF2 its top was over 0.1 eV lower (about 14% of a typical barrier) in 24, and that much higher in 11. Only 10 of the lower ones were converged saddles that lead to the products, and those were at most 0.5 eV lower.", "As a test of the program alone, VASP made r²SCAN+rVV10 single points on the same structures for 1099 steps of smaller fragments without spin. Its barriers differed from our DFT code's by a mean 0.004 eV (0.6% of their mean size), and by at most 0.03."], "outcome": "The top is a saddle that was converged on DFT's forces, with a negative curvature along its mode. DFT relaxations from its two sides gave the structures before and after it. Those could stop at 0.05 eV/Å, so either may be a shelf and no true minimum.", "top_above_the_reactants_eV": {"rev-vdW-DF2": 0.55, "r²SCAN+rVV10": 0.58, "optB88-vdW": 0.56, "RPBE": 0.69, "range": "0.14 eV, 24% of their mean size (0.03 eV without RPBE)"}, "reaction_energy_eV": {"rev-vdW-DF2": 0.16, "r²SCAN+rVV10": 0.2, "optB88-vdW": 0.16, "RPBE": 0.31, "range": "0.15 eV, 72% of their mean size (0.04 eV without RPBE)", "signs": "agree"}, "rates": {"about": "By transition-state theory, at kT/h over the highest in free energy of the top and the two sides, with no tunnelling, diffusion or count of equivalent paths. Where two fragments meet, a constant is per site, and is to be multiplied by both coverages. The adsorbate's atoms vibrate harmonically on a rigid slab, with imaginary modes and those under 50 cm⁻¹ raised to that, which understates the entropy of what is loosely bound.", "°C": [200, 300, 400], "forward": {"rev-vdW-DF2_zero_point_change_to_the_top_eV": -0.03, "rev-vdW-DF2_prefactor_over_the_top_at_300_°C_per_s": "2.4e+12", "log10_rate_constant_per_s": {"rev-vdW-DF2": [6.8, 7.8, 8.5], "r²SCAN+rVV10": [6.5, 7.5, 8.3], "optB88-vdW": [6.7, 7.7, 8.4], "RPBE": [5.3, 6.6, 7.4], "range": [1.5, 1.2, 1.1], "range_without_RPBE": [0.3, 0.3, 0.2]}}, "backward": {"rev-vdW-DF2_zero_point_change_to_the_top_eV": -0.03, "rev-vdW-DF2_prefactor_over_the_top_at_300_°C_per_s": "3.8e+12", "log10_rate_constant_per_s": {"rev-vdW-DF2": [8.7, 9.4, 9.9], "r²SCAN+rVV10": [8.9, 9.6, 10.0], "optB88-vdW": [8.6, 9.3, 9.8], "RPBE": [8.9, 9.6, 10.0], "range": [0.3, 0.3, 0.2], "range_without_RPBE": [0.3, 0.3, 0.2]}}}, "in_rev-vdW-DF2": {"apart": {"Ti(NH3)F2*": "Ti to 1 N and 4 Ti; F to 1 Ti (×2)", "TiF2*": "Ti to 1 N and 4 Ti; F to 1 Ti (×2)", "NH3*": "N to 1 Ti"}, "along_the_path": {"before": {"eV_against_the_top_on_the_structures_mesh": -0.55, "parting_Ti1–N4_Å": 2.28, "bonded": "Ti to 1 N and 4 Ti; F to 1 Ti (×2)"}, "top": {"eV_against_the_top_on_the_structures_mesh": 0.0, "parting_Ti1–N4_Å": 2.61, "bonded": "Ti to 1 N and 4 Ti; F to 1 Ti (×2)"}, "after": {"eV_against_the_top_on_the_structures_mesh": -0.14, "parting_Ti1–N4_Å": 2.98, "bonded": "Ti to 1 N and 4 Ti; F to 1 Ti (×2); N to 1 Ti"}}, "at_the_top": {"bonds_to_the_slab_Å": {"Ti1–N(s)": [1.85], "Ti1–Ti(s)": [2.9, 2.91, 2.91, 2.93], "F2–Ti(s)": [2.25], "F3–Ti(s)": [2.25]}, "own_bonds_Å": {"Ti1–F2": 1.91, "Ti1–F3": 1.91, "Ti1–N4": 2.61, "N4–H5": 1.03, "N4–H6": 1.04, "N4–H7": 1.03}, "bader_charge_e": -0.04, "bader_charges_e": {"Ti1": 1.48, "F2": -0.76, "F3": -0.76, "N4": -1.12, "H5": 0.37, "H6": 0.38, "H7": 0.36}, "work_function_eV": {"clean": 3.17, "with_it": 2.88}, "d_band_centre_of_the_bonded_atoms_when_clean_eV": 0.79, "moment_of_the_cell_μB": 0.37, "largest_move_of_a_slab_atom_Å": 0.13, "wavenumbers_cm-1": "168i 59 102 127 152 159 176 192 197 232 342 442 468 494 568 1125 1581 1598 3187 3364 3443", "structure_Å": "Ti1 0.00 0.00 1.82; F2 -1.85 -0.31 2.15; F3 1.83 0.43 2.15; N4 -0.53 2.46 2.53; H5 -1.38 2.26 3.09; H6 -0.70 3.36 2.05; H7 0.26 2.61 3.17; Ti(s) 0.42 -2.15 -0.08; Ti(s) -0.44 2.18 -0.09; Ti(s) 2.16 0.46 -0.07; Ti(s) -2.18 -0.41 -0.07; N(s) -0.01 0.02 -0.03"}}, "run_times": ["a search for a fragment's poses with the learned potential PET-MAD (103 atoms): 740 s on 16 vCPUs (Intel Xeon).", "a search for a step's saddles with the learned potential PET-MAD (103 atoms): 1,150 s on 16 vCPUs (Intel Xeon).", "rev-vdW-DF2 search for a saddle and its ends in our DFT code, with the learned potential PET-MAD choosing the steps (103 atoms): 416 s on 16 vCPUs (AMD EPYC).", "rev-vdW-DF2 relaxation of a slab in our DFT code (96 atoms): 72 s on 16 vCPUs (Intel Xeon).", "rev-vdW-DF2 single point on a slab in our DFT code, with a search for lower electronic states, 3 runs (96 to 103 atoms): 53 to 2,446 s each on 16 vCPUs (AMD EPYC, Intel Xeon).", "r²SCAN+rVV10 single point on a slab in our DFT code, with a search for lower electronic states (96 atoms): 141 s on 16 vCPUs (AMD EPYC).", "optB88-vdW single point on a slab in our DFT code, with a search for lower electronic states (96 atoms): 53 s on 16 vCPUs (AMD EPYC).", "RPBE single point on a slab in our DFT code, with a search for lower electronic states (96 atoms): 125 s on 16 vCPUs (Intel Xeon).", "searches for saddles and their ends with a learned potential, and not DFT (103 atoms): 39 s on one shared H100.", "r²SCAN+rVV10 single point on a slab in our DFT code, with a search for lower electronic states (103 atoms): 621 s on 32 vCPUs (AMD EPYC).", "optB88-vdW single point on a slab in our DFT code, with a search for lower electronic states (103 atoms): 436 s on 32 vCPUs (AMD EPYC).", "RPBE single point on a slab in our DFT code, with a search for lower electronic states (103 atoms): 213 s on 32 vCPUs (AMD EPYC).", "rev-vdW-DF2 force constants of an adsorbate by finite differences in our DFT code, 2 runs (103 atoms): 733 to 949 s each on 16 vCPUs (AMD EPYC, Intel Xeon)."]}